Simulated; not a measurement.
{"formula": "Cu2SnSeS2", "space_group": "Cmc2_1", "property": "optical response and colour of a metal", "method": {"name": "r²SCAN", "program": "dft", "known_error": "In our tests on 21 metals, its reflectance near 633 nm missed the measured one by 4 percentage points in the median, but by 19 to 28 in copper, TiN and AuAl₂, and in an earlier test by 38 in VN."}, "notes": ["The spectrum is that of independent particles, without local fields or spin–orbit coupling. The free electrons' damping isn't calculated, but taken as 0.1 eV. The transitions between bands are smeared by 0.1 eV, and their lifetimes, which would smooth peaks and dips, are left out.", "A reflectance is a flat surface's at normal incidence, and the colour is that of its mirror reflection in daylight. They and ε are means over polarisations. The film is free-standing and has that mean ε, and the sunlight is AM1.5G. The sphere is far smaller than the wavelength, and a value for a range is a mean over photon energy. The dip is the lowest clear local minimum from 390 to 750 nm, and its place is only rough.", "r²SCAN puts the filled d bands of Cu too high, so any transitions from them begin too low, in a true metal by some tenths of an eV.", "The remaining notes are on the crystal's structure and ground state.", "r²SCAN puts Cu's and Ag's filled d levels too high, so such a compound's gap is typically 0.6 to 1.1 eV too narrow, and can close."], "caution": "Some of these results are doubtful; see the notes after them.", "values": {"unscreened_plasma_energy_of_free_electrons_eV": null, "polarisation_of_plasmon_and_onset": "none, as they are those of the mean ε", "lowest_plasmon_eV": null, "interband_onset_eV": null, "reflectance_percent": {"450 nm": 28, "550 nm": 31, "633 nm": 34, "650 nm": 34}, "permittivity_at_633_nm": {"ε1": 9.1, "ε2": 8.2}, "dip_in_reflectance": {"wavelength_nm": 490, "reflectance_percent": 23}, "interband_ε2": {"0.5 eV": 4.4, "0.75 eV": 4.6, "1 eV": 6.5, "1.25 eV": 6.5, "1.5 eV": 6.6, "2 eV": 8.5, "3 eV": 6.5, "5 eV": 8.0}, "colour_CIELAB": {"L*": 62, "a*": 4, "b*": 6, "C*": 7}, "sunlight_absorbed_by_an_opaque_piece_percent": 68, "daylight_through_a_10_nm_film_percent": 49, "width_of_hyperbolic_range_eV": 0.0, "absorption_of_a_small_sphere_in_water_um2_per_um3": {"400 to 700 nm": 11, "700 to 1350 nm": 3.9}, "mean_interband_ε2_from_800_to_2500_nm": 5.8}, "structure": {"cell": {"a": 11.632, "b": 6.73, "c": 6.45}, "sites": [["Cu", "8b", 0.1801, 0.1549, 0], ["Sn", "4a", 0, 0.31, 0.4666], ["Se", "4a", 0, 0.3097, 0.8744], ["S", "8b", 0.1775, 0.1558, 0.3555]], "relaxed_in": "r²SCAN", "starting_structure": "a calculated one from the Alexandria database"}, "ground_state": {"method": "r²SCAN", "program": "dft", "energy_above_hull_meV_per_atom": 31, "magnetic_order": "none"}, "notes_on_the_results": {"notes": ["In this method it is a semimetal, whose few free carriers depend on how the Fermi level is smeared. Their plasma energy comes out about 0.1 eV (0.1 along a, 0.2 along b and 0.2 along c), which is too rough to count as a value, and the plasmon gets none either.", "Up to 8 eV, the mean ε₂ of the transitions between bands has local peaks of 8.5 at 2.1 eV, 6.5 at 3.0 eV, 12 at 4.8 eV and 7.7 at 7.2 eV. It is already over 1 at 0.3 eV, the lowest energy that is looked at, so no onset is given.", "At 633 nm, depending on the polarisation, it reflects 33% along a, 31% along b and 38% along c, a contrast of 7 points.", "Between 0.5 and 5 eV, a small sphere of it in water absorbs with its most prominent peak at 2.40 eV, where its cross-section for each volume is 15 μm² per μm³ and ε is 3.7 + 5.9i for the polarisation that absorbs most. By 5 eV that cross-section has risen further, to 56. The sphere's plasmon needs ε₁ near −3.5 and a small ε₂.", "From 4.87 eV to 5.14 eV, ε₁ is negative for one polarisation and positive for another, and that is the widest of several such stretches. But to count as hyperbolic it has to be larger in size than ε₂ in both, and no such range is 0.05 eV wide. Within that stretch it comes nearest at 5.04 eV, where ε is 0.53 + 6.5i along a, 0.30 + 8.2i along b and −0.61 + 7.5i along c."]}, "run_times": {"this_property": ["r²SCAN single point with independent-particle optics (12 atoms, 240 k-points, 72 empty bands): 46 min on 4 vCPUs (AMD EPYC)."]}}